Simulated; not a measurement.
{"formula": "Mg2ZnTe3", "space_group": "Cc", "property": "point defect", "of": {"defect": "interstitial H"}, "method": {"name": "DD-RSH-CAM supercell at one k-point, with the atoms held where r²SCAN+rVV10 left them after a search in PBEsol, and corrected for its size", "program": "VASP 6.6.1, with our DFT code for the band gap and the permittivities, and pydefect 0.10.1 for the correction", "known_error": "Hydrogen's levels were 0.13 eV from measured ones on average in eight semiconductors."}, "notes": ["Charges from +1 to −1 were calculated, in a supercell of 48 atoms whose images lie 11.8 Å apart. There, at one mean-value k-point, away from Γ, VASP relaxed eleven defect structures with PBEsol, and then, with r²SCAN+rVV10, the best at each charge that the defect held. A relaxation stops, often at its first step in the second functional, once it is predicted to gain under 4 meV more in the first or 8 meV in the second, and that gain is counted. One that runs out of steps may have up to 50 meV left. The size correction (after Kumagai and Oba) uses a static permittivity of 8.2.", "VASP then ran DD-RSH-CAM on four of the defect's structures and on the perfect cell, with the atoms held. Those are the states that were stable in r²SCAN or might become so, and the hybrid hasn't tested any other charge. The valence-band top is the perfect cell's highest level, moved by r²SCAN's step from its k-point to the true top, and the gap of 3.5 eV is DD-RSH-CAM's by our DFT code. These values leave out spin–orbit coupling, which narrows the ground state's gap by 0.25 eV. DD-RSH-CAM's share of exact exchange falls from 100% at short range to 17% at long range, which is the inverse of the crystal's electronic permittivity, and is half way between at 0.4 Å.", "Only its likeliest places were calculated, so a lower one may have been missed. Only the nearest neighbours are listed, so longer bonds may be left out.", "The remaining notes are on the crystal's structure and ground state.", "The gap in r²SCAN+rVV10 is typically 20 to 30% too narrow, by our tests.", "With spin–orbit coupling a gap in r²SCAN+rVV10 is usually too narrow, so it needn't be nearer the real one than the gap without."], "structure": {"cell": {"a": 7.737, "b": 13.444, "c": 7.714, "beta": 109.17}, "sites": [["Mg", "4a", 0, 0.0841, 0], ["Mg", "4a", 0.0006, 0.253, 0.5006], ["Zn", "4a", 0.0012, 0.4199, 0.0014], ["Te", "4a", 0.3633, 0.4159, 0.1189], ["Te", "4a", 0.3799, 0.2421, 0.6199], ["Te", "4a", 0.3824, 0.077, 0.1364]], "relaxed_in": "r²SCAN+rVV10", "starting_structure": "a calculated one from the Alexandria database"}, "values": {"host_band_gap_eV": 3.54, "stable_charges": [1, -1], "transition_levels": [{"charges": "+1/-1", "above_valence_band_eV": 1.56, "below_conduction_band_eV": 1.98}]}, "ground_state": {"method": "r²SCAN+rVV10", "program": "our DFT code", "energy_above_hull_meV_per_atom": 14, "magnetic_order": "none"}, "notes_on_the_results": {"notes": ["As the Fermi level rises through the gap, the defect's charge goes from +1 to −1. (+1/−1) lies 1.56 eV above the valence-band top and 1.98 eV below the conduction-band bottom. It takes more than one electron at once (negative U), and there the charge 0 lies 0.66 eV higher.", "Counting from the valence-band top, the study from r²SCAN+rVV10's energies, in HSE06's gap of 2.9 eV, has (+1/−1) at 1.19 eV. That puts (+1/−1) 1.74 eV below HSE06's conduction-band bottom.", "At a charge of +1, it has 1 Te at 1.69 Å. At a charge of −1, it has 3 Mg at 2.01 to 2.04 Å."]}, "run_times": {"this_property": ["Our DFT code, r²SCAN DFPT permittivity and Born charges with their ground state (12 atoms, 36 k-points, further k-points of its own for the field's response): 7.0 min on 4 vCPUs (Intel Xeon Platinum 8259CL).", "Our DFT code, RPA@r²SCAN dielectric matrix at one q-point with its ground state (12 atoms, 1 k-point, 1,581 empty bands, 150 eV screening cutoff): 90 s on 16 vCPUs (Intel Xeon).", "Our DFT code, DD-RSH-CAM single point (12 atoms, 3×3×3 k-mesh): 69 s on 16 vCPUs (AMD EPYC).", "Our DFT code, DD-RSH-CAM's screened stand-in single point with band energies (12 atoms, 3×3×3 k-mesh, bands at 3 k-points): 2.5 min on 16 vCPUs (Intel Xeon 6975P-C).", "Our DFT code, r²SCAN single point, 2 runs (12 atoms): 28 s (3×3×3 k-mesh) and 40 s (5×5×5 k-mesh) on 4 vCPUs.", "Our DFT code, r²SCAN single point with band energies, 3 runs (12 atoms): from 17 s (4×4×4 k-mesh, bands at 4 k-points) to 2.6 min (3×3×3 k-mesh, bands at 80 k-points) on 4 vCPUs, summing to 3.2 min.", "Our DFT code, HSE06 single point with band energies (12 atoms, 3×3×3 k-mesh, bands at 3 k-points): 75 s on 16 vCPUs (AMD EPYC).", "Our DFT code, r²SCAN DFPT Γ-point phonons, permittivity and Born charges with their ground state (12 atoms, 36 k-points, further k-points of its own for the field's response): 8.8 min on 4 vCPUs (Intel Xeon Platinum 8259CL).", "pydefect, finite-size charge corrections, 20 runs: 2 to 4 s each on 4 vCPUs, summing to 55 s.", "Its runs, timed or not, include those on the perfect crystal, and the semilocal search for the defect's structures."]}}